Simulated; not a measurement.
{"step": "O–H + H′₂ → O–H′ + HH′", "site": "a dangling bond on O, backed by one Hf", "place": "1.4 Å into the amorphous HfO₂ from interface 1, monolayer WS₂ under amorphous HfO₂", "stack": "amorphous HfO₂ on monolayer WS₂", "series": ["the step X–H + H′₂ → X–H′ + HH′ (X is the site's own atom), at the dangling bonds in a stack of amorphous HfO₂ on monolayer WS₂", "X–H + H′₂ → X–H′ + HH′ (X is the site's own atom), at the dangling bond that H194 leaves in a stack of amorphous HfO₂ on monolayer MoS₂, and in stacks of the same bonding, by the sheet's metal"], "model": "The clean cell has 198 atoms and is 12.7 × 11.0 Å in the plane. It repeats 6 Å of monolayer WS₂ and 13 Å of amorphous HfO₂, with no vacuum. The periodic stack alternates unstrained monolayer WS₂ with amorphous HfO₂, whose outermost O atoms are 11 Å apart, across van der Waals gaps. One S atom has a weak bond of 2.9 Å to an exposed Hf. The oxide's faces have 2.9 hydroxyl groups per nm². The oxide was melted and quenched alone, between flat walls, on the learned potential NEP89, and then annealed on the learned potential PET-MAD, while a restraint kept the film from polarising along the normal. This one was chosen from 8 that r²SCAN+rVV10 relaxed, by their energies, gaps, built-in fields and odd coordinations. It was made with Mo, of which W then replaced all. r²SCAN+rVV10 aged it by keeping whichever of 294 local disturbances lowered it without ordering the glass further, and relaxed its atoms and its period. It is one model of many possible local structures.", "method": "Plane-wave PAW DFT in our DFT code, with waves that fade out about a cutoff of 510 eV and end at 561, the one k-point (¼, ¼, ¼) and 0.01 eV of Gaussian smearing. A model of springs sketched routes for this step, with its possible partners and the sides from which they meet. A learned potential followed those, and proposed 3 routes. The meta-GGA r²SCAN took a single point at each one's top, and relaxed the ends of each, with all atoms free in a fixed lattice. It ran a climbing-image nudged elastic band of five inner images on 1 of them. The screened hybrid HSE06 then relaxed that route's ends and band again. The values in the double range-separated hybrid HISS are single points on HSE06's structures. The values in the GGA RPBE are single points on r²SCAN's structures. In this stack r²SCAN has rVV10 and HSE06 has D3(BJ), and the others have no dispersion. The periodic images of each stage's fitted dipole are removed by this study's own model of layered dielectrics. In the model that corrects for periodic images, the sheet has its bulk crystal's permittivities over one layer's spacing, and a further 0.6 Å of vacuum, with smoothed edges, parts it from the insulator on each side. That width was fitted to the far atoms' potentials in 58 charged states of such stacks with glasses, and in five with h-BN. Every functional's start, top and end were solved with a search for lower electronic states. This is one step at one site of one model, and another mechanism can be lower. The energies have no vibrations, tunnelling or temperature.", "known_errors": "Against 10 measured activation energies of H₂'s reaction with dangling bonds and of the H's loss, with zero-point terms, HSE06 was 0.35 eV off on average (16% of their size). That missed our marks, but beat predicting no change between like cases. The others' mean misses were: HISS 0.36 eV (17%), r²SCAN 0.39 eV (18%). At the Si and Ge of a channel, its barriers counted from H₂ in the gas were on average 0.33 eV too low (21%), and its energies to free an H atom 0.48 eV too high (18%). Some of the measured barriers count from H₂ dissolved in the oxide, which could move that first error by 0.1 eV (6%) either way. Those are all in Si, SiGe, SiC or SiO₂, and no other material's, passivant's or step's energy was checked. In 162 cases drawn at random, a wider search from another seed found a top over 0.1 eV lower in r²SCAN for 11, by up to 1.05 eV (65% of its barrier). In 124 cases, VASP's r²SCAN barrier on the same structures differed by 0.01 eV on average (0.9%).", "notes": ["In r²SCAN the path passes a well of at least 0.38 eV, so it is more than one step, and only one of its tops was climbed."], "conventions": "The reaction energy is the end's less the start's. Each is this route's own local minimum, with the reactants or the products side by side, and their lowest form can lie well under it. Atoms keep their numbers in the clean stack, but for added ones and the site's own H, which follow those, and z runs across the layers. Each near atom is given in one periodic image, so a bond may cross the cell's edge. An IAO charge is an atom's charge in our DFT code's intrinsic atomic orbitals.", "bonds_in_HSE06": {"broken": ["O121–H199", "H200–H201"], "formed": ["O121–H200", "H199–H201"]}, "barrier_eV": {"HSE06": 1.63, "HISS": 1.82, "r²SCAN": 1.59, "RPBE": 1.6}, "reverse_barrier_eV": {"HSE06": 1.56, "HISS": 1.75, "r²SCAN": 1.53, "RPBE": 1.52}, "reaction_energy_eV": {"HSE06": 0.07, "HISS": 0.07, "r²SCAN": 0.07, "RPBE": 0.08}, "eV over the neutral passivated site alone and H₂ in the gas": {"start": {"HSE06": -0.07, "HISS": 0.13, "r²SCAN": -0.04, "RPBE": 0.43}, "top": {"HSE06": 1.56, "HISS": 1.95, "r²SCAN": 1.56, "RPBE": 2.03}, "end": {"HSE06": 0.0, "HISS": 0.2, "r²SCAN": 0.03, "RPBE": 0.51}}, "agreement_of_the_functionals": {"spread_of_the_barrier": "0.23 eV, or 14% of HSE06's barrier", "all_give_the_reaction_energy_one_sign": true}, "paths": {"HSE06": {"distance_along_it_angstrom": [0.0, 0.31, 2.13, 4.42, 6.94, 9.98, 12.7], "uncorrected_energy_eV": [0.0, 0.0, 0.41, 0.34, 0.38, 1.63, 0.07], "lengths_angstrom": {"O121–H199": [0.97, 0.97, 0.96, 1.02, 0.96, 1.03, 3.08], "O121–H200": [3.03, 3.01, 1.82, 0.96, 1.04, 0.96, 0.97], "H199–H201": [3.67, 3.7, 3.17, 4.02, 2.72, 1.42, 0.75], "H200–H201": [0.75, 0.75, 0.76, 2.69, 4.0, 2.91, 3.88]}}, "r²SCAN": {"distance_along_it_angstrom": [0.0, 1.0, 3.34, 6.89, 9.13, 11.61, 13.6], "uncorrected_energy_eV": [0.0, 0.02, 1.6, 0.09, 0.47, 0.36, 0.07], "lengths_angstrom": {"O121–H199": [0.97, 0.97, 0.97, 1.01, 0.97, 2.23, 3.1], "O121–H200": [3.04, 2.84, 1.06, 1.01, 0.98, 0.96, 0.97], "H199–H201": [3.69, 3.96, 3.04, 3.87, 2.19, 0.75, 0.75], "H200–H201": [0.75, 0.75, 1.41, 3.89, 3.67, 2.95, 3.89]}}}, "hydrogen's_vibrations_in_r²SCAN": {"moving_atoms_with_all_others_held": ["H199", "H200", "H201"], "harmonic_modes_per_cm": {"start": [216, 276, 377, 434, 593, 657, 717, 3432, 4300], "top": [419, 518, 678, 754, 876, 1064, 1506, 2092, 3581], "end": [206, 284, 364, 438, 561, 593, 638, 3519, 4299]}, "note": "The top's unstable mode needs atoms that are held here, so it isn't among these, and the top's zero-point term keeps a mode too many.", "zero_point_energy_to_add_eV": {"barrier": {"H": 0.03, "D": 0.021}, "reverse_barrier": {"H": 0.036, "D": 0.026}, "reaction_energy": {"H": -0.006, "D": -0.004}}}, "rates": {"about": "Estimates as (kT/h) exp(−barrier/kT), with any zero-point term above, and with no entropy or tunnelling. They are for atoms that already lie as at that end, so the supply of a reactant isn't in them. A barrier under 0.15 eV has none, nor has a path with no top between its ends, or an end that is held or that lies over a dip. The isotope ratio is from the harmonic partition functions of the modes above. An error of 0.1 eV is a factor of 18 at 125 °C, and of 6 at 400 °C.", "forward at 125 °C": {"log10_per_second": {"HSE06": -8.1, "HISS": -10.5, "r²SCAN": -7.6, "RPBE": -7.7}, "spread_in_decades": 2.9, "rate_over_that_with_D_for_every_moving_H": 1.3}, "forward at 400 °C": {"log10_per_second": {"HSE06": 0.7, "HISS": -0.7, "r²SCAN": 1.0, "RPBE": 0.9}, "spread_in_decades": 1.7, "rate_over_that_with_D_for_every_moving_H": 1.3}, "reverse at 125 °C": {"log10_per_second": {"HSE06": -7.3, "HISS": -9.7, "r²SCAN": -6.9, "RPBE": -6.8}, "spread_in_decades": 2.9, "rate_over_that_with_D_for_every_moving_H": 1.3}, "reverse at 400 °C": {"log10_per_second": {"HSE06": 1.2, "HISS": -0.2, "r²SCAN": 1.4, "RPBE": 1.5}, "spread_in_decades": 1.7, "rate_over_that_with_D_for_every_moving_H": 1.3}}, "electrons_in_HSE06": {"gap of monolayer WS₂, eV": 2.07, "start": {"iao_charges": {"H199": 0.37, "H200": -0.03, "H201": 0.03, "O121": -0.77}}, "top": {"iao_charges": {"H199": 0.34, "H200": 0.4, "H201": -0.41, "O121": -0.7}, "localised orbitals over the valence edge of monolayer WS₂": [{"eV": 0.06, "spin": "both", "filling": 1.0, "largest_shares": {"H201": 0.33, "O162": 0.09, "H193": 0.06}}]}, "end": {"iao_charges": {"H199": -0.03, "H200": 0.38, "H201": 0.03, "O121": -0.78}}}, "ends_in_HSE06": {"start": [{"atom": "H199", "bonds_angstrom": {"O121": 0.969}}, {"atom": "H200", "bonds_angstrom": {"H201": 0.747}}, {"atom": "H201", "bonds_angstrom": {"H200": 0.747}}, {"atom": "O121", "bonds_angstrom": {"H199": 0.969, "Hf79": 1.924}, "bond_angles_degrees": [124.3]}], "end": [{"atom": "H199", "bonds_angstrom": {"H201": 0.747}}, {"atom": "H200", "bonds_angstrom": {"O121": 0.966}}, {"atom": "H201", "bonds_angstrom": {"H199": 0.747}}, {"atom": "O121", "bonds_angstrom": {"H200": 0.966, "Hf79": 1.929}, "bond_angles_degrees": [122.4]}]}, "near_atoms_in_HSE06_angstrom": {"start": {"H201": [-0.21, -0.26, 0.45], "H193": [1.59, -0.01, 0.01], "H199": [-3.43, -2.03, 0.53], "O162": [2.46, 0.05, 0.42], "O121": [-3.0, -1.17, 0.65], "H192": [-0.65, 2.63, -0.25], "S43": [1.17, -0.66, -2.37], "O167": [-0.63, -1.05, 2.54], "H200": [-0.38, 0.11, -0.18], "O161": [0.99, 1.36, 2.48], "S36": [-2.0, -0.65, -2.34], "O170": [-2.17, 1.52, 1.58], "S46": [-0.4, 2.08, -2.37], "O137": [-0.57, 3.31, 0.42], "O99": [1.28, -2.45, 1.42], "Hf79": [-2.53, -0.41, 2.35], "O120": [-2.23, -3.09, 2.65], "O141": [-4.43, 0.62, 2.66], "S21": [-3.58, -3.39, -2.33], "S24": [-5.17, -0.65, -2.31], "O183": [-4.39, -3.58, 0.88], "Hf53": [-3.13, -4.87, 1.74], "O138": [-6.08, -0.84, 0.72], "Hf63": [6.21, 0.76, 1.71], "Hf77": [-6.12, -2.73, 1.37]}, "top, those over 0.1 Å from the start": {"H201": [0.0, 0.0, 0.0], "H193": [1.11, -0.03, 0.29], "H199": [-1.25, -0.61, 0.28], "O162": [2.22, -0.03, 0.56], "O121": [-2.17, -1.0, 0.57], "H192": [-0.55, 2.49, -0.18], "S43": [1.28, -0.57, -2.4], "O167": [-0.6, -1.12, 2.62], "H200": [-2.8, -0.79, -0.12], "O161": [0.95, 1.37, 2.59], "S36": [-1.89, -0.55, -2.41], "O170": [-2.24, 1.53, 1.65], "S46": [-0.29, 2.17, -2.41], "O99": [1.31, -2.65, 1.56], "Hf79": [-2.46, -0.34, 2.63], "O120": [-2.33, -3.02, 2.71], "O141": [-4.46, 0.23, 2.63], "S21": [-3.47, -3.29, -2.35], "S24": [-5.05, -0.55, -2.34], "O138": [-6.09, -0.88, 0.6], "Hf63": [6.23, 0.63, 1.76]}, "end, those over 0.1 Å from the start": {"H199": [-0.4, 0.1, -0.19], "O121": [-3.12, -1.05, 0.67], "H200": [-4.03, -0.95, 0.37], "O183": [-4.45, -3.68, 0.88], "O138": [-5.97, -0.85, 0.72]}}, "run_times": ["r²SCAN relaxation in our DFT code (198 atoms): 143 s on 16 vCPUs (AMD EPYC).", "r²SCAN single point with a search for lower states in our DFT code, 4 runs (198 to 200 atoms): 217 to 351 s each on 16 vCPUs (AMD EPYC, Intel Xeon).", "sketches of the reaction's routes from a model of springs: 4 s on 2 vCPUs (Intel Xeon).", "searches for saddles and their ends with a learned potential, and not DFT (200 atoms): 67 s on one shared H100.", "r²SCAN single point in our DFT code, 3 runs (200 atoms): 42 to 109 s each on 16 vCPUs (AMD EPYC, Intel Xeon 6975P-C).", "r²SCAN relaxation of a reaction's end in our DFT code, 6 runs (200 atoms): 264 to 1,008 s each on 16 vCPUs (AMD EPYC, AMD EPYC 9755, Intel Xeon, Intel Xeon 6975P-C).", "r²SCAN elastic band in our DFT code (200 atoms): 3,345 s on 16 vCPUs (Intel Xeon).", "HSE06 relaxation in our DFT code (198 atoms): 1,190 s on 16 vCPUs (AMD EPYC).", "HSE06 single point with a search for lower states in our DFT code (198 atoms): 57 s on one H200.", "HSE06 relaxation of a reaction's end in our DFT code, 2 runs (200 atoms): 832 to 960 s each on 16 vCPUs (AMD EPYC, Intel Xeon).", "HSE06 elastic band in our DFT code (200 atoms): 9,536 s on 32 vCPUs (AMD EPYC).", "HSE06 single point with a search for lower states in our DFT code, 3 runs (200 atoms): 54 to 55 s each on one H100.", "HISS single point with a search for lower states in our DFT code, 4 runs (198 to 200 atoms): 73 to 91 s each on one H100.", "RPBE single point with a search for lower states in our DFT code, 4 runs (198 to 200 atoms): 137 to 252 s each on 16 vCPUs (AMD EPYC, Intel Xeon).", "r²SCAN displacements of hydrogen in our DFT code, 3 runs (200 atoms): 530 to 1,437 s each on 16 vCPUs (AMD EPYC, Intel Xeon)."]}